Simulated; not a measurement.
{"formula": "YFeNiGe2", "space_group": "I-4m2", "property": "magnetic ground state among collinear orders", "method": {"name": "r²SCAN", "program": "dft", "known_error": "On metals of V to Ni other than oxides and halides in our tests, it told rightly whether a magnet has a net moment or is an antiferromagnet in 82 of 96, made strong magnets' net moments 14% too large on average, and gave moments to 13 of 22 that have no magnetic order. Its competing phases and elements may have used any of our builds. Put on one zero, their energies agreed within 0.13 meV per atom in nine of ten, but about one magnetic run in fifty ended in another state."}, "notes": ["The moments are spins alone, and a site's is that within a sphere whose radius is about 0.4 of its atom's shortest bond.", "r²SCAN puts the magnetic metals Cr, Fe and Co too low in energy beside many of their compounds, so one that has been made can seem unstable, most of all where that element is among its competing phases.", "Plain r²SCAN's moments in the antiferromagnetic metals that we tested were about right where the measured ones are large, but 1 to 2 μB too high where those are about 2 μB or less. Plain r²SCAN also gives moments, small or large, to many metals that have no magnetic order."], "caution": "Some of these results are doubtful; see the notes after them.", "values": {"magnetic_order": "antiferromagnetic", "kind_of_order_is_decided_in_this_method": true, "net_moment_μB_per_formula_unit": 0.0, "site_moments_μB": {"Fe": [2.39, -2.39], "Ni": [0.04, -0.04]}, "list_of_orders": [{"order": "the ground state's order (spins opposed in all of the Fe–Fe pairs at 4.08 Å and half at 5.69 Å)", "energy_meV_per_magnetic_atom": -49}, {"order": "parallel spins", "energy_meV_per_magnetic_atom": 0}, {"order": "spins opposed in none of the Fe–Fe pairs at 4.08 Å and all at 5.69 Å", "energy_meV_per_magnetic_atom": 48}, {"order": "spins opposed in half of the Fe–Fe pairs at 4.08 Å and half at 5.69 Å", "energy_meV_per_magnetic_atom": 59}]}, "structure": {"cell": {"a": 4.052, "c": 9.943}, "sites": [["Y", "2a", 0, 0, 0], ["Fe", "2c", 0, 0.5, 0.25], ["Ni", "2d", 0, 0.5, 0.75], ["Ge", "4e", 0, 0, 0.3719]], "relaxed_in": "r²SCAN", "starting_structure": "a calculated one from the Open Quantum Materials Database"}, "ground_state": {"method": "r²SCAN", "program": "dft", "energy_above_hull_meV_per_atom": 29}, "notes_on_the_results": {"notes": ["By their coarse meshes of k-points, the list's energies can be several meV off.", "Spins are opposed in all of the Fe–Fe pairs at 4.05 Å and in 1/3 at 5.74 Å. The spins form alternating (110) layers, 2.9 Å apart.", "This is the lowest state found from nine collinear starts. The list's distances and energies, per Fe, are from rougher runs with fewer k-points, on the structure relaxed from parallel spins. With the two compared states relaxed and with the full k-points, this state lies 55 meV per Fe below parallel spins. The list leaves out the state without moments, which lies at +455."]}}